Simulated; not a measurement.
{"conductor": "TaC (rock salt)", "space_group": "Fm-3m (225)", "shape": "a free-standing (110) film", "atoms_in_the_bare_cut's_repeat": "Ta11C11", "nominal_thickness_nm_at_r²SCAN's_lattice": 1.74, "series": ["The (110) films of TaC (rock salt)", "Conductors' bare films of about 1.8 nm in thickness"], "about": "The ballistic conductance counts the channels that are open along the current, with the atoms at rest. It's the most that this perfect periodic structure could pass, with ideal contacts, and isn't a resistivity: a real line conducts far less once it's longer than a mean free path, and roughness can scatter its surface's states most.", "method": "Plane-wave PAW DFT in VASP, in r²SCAN, PBEsol, RPBE and PBEsol+SOC, at 450 eV, with the datasets C and Ta_pv, about 15 Å of vacuum and no dipole correction. The structure is r²SCAN's, and in PBEsol and RPBE it's scaled evenly to that method's own bulk volume, without being relaxed again. PBEsol+SOC adds spin–orbit coupling to PBEsol's converged potential, without further self-consistency. The self-consistent run, which gives the work function, has a Gaussian smearing of 0.06 eV, and k-points that span 60 Å or more. In its fixed potential we took the bands and their slopes at 165 k-points in r²SCAN. Our own script then continued each level linearly across its cell of that mesh, found the chemical potential at 300 K, and averaged the number of open channels over the electrons' energies. The bulk's values are calculated likewise, along the same direction. The nominal thickness is that of a layer that holds the conductor's atoms at the bulk's mean volume for an atom. The excess energy is at 0 K, over as much of the bulk crystal as its atoms make. 1 fΩ m² is 10⁻¹⁵ Ω m², and one quantum is 77.5 µS.", "structure_found_by": "It's a flat cut through the crystal. It keeps r²SCAN's bulk lattice along its plane, in the shortest repeat. PBEsol relaxed all its atoms, both as cut and from a shaken start with no symmetry. The shaken one ended no lower, to within 7 meV, so r²SCAN then relaxed the other. Longer repeats and other packings weren't searched, so it needn't be the lowest form, and a real film might reconstruct or break up. r²SCAN's relaxation has 0.1 eV of smearing, and k-points that span 40 Å or more. With those it also tried a start with parallel moments and one with mixed signs. No moment of 0.1 μB stayed that lowers the cell by 3 meV, so the final runs start with no spin.", "tests": "Our sums gave free electrons' exact conductance within 1% in one, two and three dimensions, but they can miscount at a node or a small gap, usually upwards, unless the mesh there is very fine. Several metals' bulk conductances are within about 1% of those that a second code, our DFT code, gave by another method, and CoSi's and CuAl2's within 3%. A finer mesh moved most tested bulks' by at most about 1%. In seven films, of Cu, Ru, Mo, NiAl, MoP, CoSi and NbAs, a cutoff of 600 eV, 5 Å more vacuum, denser k-points or a finer mesh for the bands moved r²SCAN's conductance by at most 1.1%, its excess energy by 0.4% and its work function by 0.03 eV (0.7%). ", "lab_check": "The conductance hasn't been checked against measurements. The work functions missed our check, on 24 clean faces of ten elements, in films of 1.5 nm or more, against Derry, Kern and Worth's recommended values (as arXiv:1902.07811 quotes them). On average r²SCAN's were 0.28 eV (5.9%) off, PBEsol's 0.20 eV (4.2%) and RPBE's 0.41 eV (8.7%), mostly too low, where our mark was 5%. Their changes between faces were 38 to 43% off, against a mark of 35%, though about 89% had the right sign.", "results": {"r²SCAN": {"ballistic_conductance_along": {"[1-10]": {"in_quanta_of_2e2_over_h_per_nm_of_width": 15.2, "per_area_of_the_cross_section_per_fOhm_m2": 0.679, "the_bulk's_per_fOhm_m2": 1.07, "over_the_bulk's": 0.633, "quanta_with_the_chemical_potential_shifted_by_eV": {"-0.2": 15.6, "-0.1": 15.7, "+0.1": 15.3, "+0.2": 14.4}, "conductivity_over_the_bulk's_if_all_states_had_one_lifetime": 0.372}, "[001]": {"in_quanta_of_2e2_over_h_per_nm_of_width": 17.7, "per_area_of_the_cross_section_per_fOhm_m2": 0.788, "the_bulk's_per_fOhm_m2": 0.941, "over_the_bulk's": 0.837, "quanta_with_the_chemical_potential_shifted_by_eV": {"-0.2": 17.3, "-0.1": 17.8, "+0.1": 17.9, "+0.2": 19.4}, "conductivity_over_the_bulk's_if_all_states_had_one_lifetime": 0.65}}, "density_of_states_at_the_chemical_potential_per_eV_and_atom_of_the_conductor": 0.335, "the_bulk's_density_of_states": 0.3, "work_function_eV": 3.98, "excess_energy_eV_per_atom": 0.272, "excess_energy_per_nominal_surface_J_m2": 3.39}, "PBEsol": {"lengths_scaled_by": 0.9945, "ballistic_conductance_along": {"[1-10]": {"in_quanta_of_2e2_over_h_per_nm_of_width": 15.4, "per_area_of_the_cross_section_per_fOhm_m2": 0.688, "the_bulk's_per_fOhm_m2": 1.08, "over_the_bulk's": 0.636, "quanta_with_the_chemical_potential_shifted_by_eV": {"-0.2": 15.7, "-0.1": 15.4, "+0.1": 15.5, "+0.2": 14.8}, "conductivity_over_the_bulk's_if_all_states_had_one_lifetime": 0.376}, "[001]": {"in_quanta_of_2e2_over_h_per_nm_of_width": 17.6, "per_area_of_the_cross_section_per_fOhm_m2": 0.789, "the_bulk's_per_fOhm_m2": 0.951, "over_the_bulk's": 0.83, "quanta_with_the_chemical_potential_shifted_by_eV": {"-0.2": 17.5, "-0.1": 17.8, "+0.1": 18.1, "+0.2": 19.5}, "conductivity_over_the_bulk's_if_all_states_had_one_lifetime": 0.637}}, "density_of_states_at_the_chemical_potential_per_eV_and_atom_of_the_conductor": 0.345, "the_bulk's_density_of_states": 0.309, "work_function_eV": 4.12, "excess_energy_eV_per_atom": 0.285, "excess_energy_per_nominal_surface_J_m2": 3.6}, "RPBE": {"lengths_scaled_by": 1.0068, "ballistic_conductance_along": {"[1-10]": {"in_quanta_of_2e2_over_h_per_nm_of_width": 15.3, "per_area_of_the_cross_section_per_fOhm_m2": 0.677, "the_bulk's_per_fOhm_m2": 1.06, "over_the_bulk's": 0.639, "quanta_with_the_chemical_potential_shifted_by_eV": {"-0.2": 15.8, "-0.1": 15.6, "+0.1": 15.3, "+0.2": 14.7}, "conductivity_over_the_bulk's_if_all_states_had_one_lifetime": 0.374}, "[001]": {"in_quanta_of_2e2_over_h_per_nm_of_width": 17.6, "per_area_of_the_cross_section_per_fOhm_m2": 0.778, "the_bulk's_per_fOhm_m2": 0.929, "over_the_bulk's": 0.838, "quanta_with_the_chemical_potential_shifted_by_eV": {"-0.2": 17.0, "-0.1": 17.7, "+0.1": 18.0, "+0.2": 19.2}, "conductivity_over_the_bulk's_if_all_states_had_one_lifetime": 0.638}}, "density_of_states_at_the_chemical_potential_per_eV_and_atom_of_the_conductor": 0.365, "the_bulk's_density_of_states": 0.321, "work_function_eV": 3.88, "excess_energy_eV_per_atom": 0.242, "excess_energy_per_nominal_surface_J_m2": 2.98}, "PBEsol+SOC": {"lengths_scaled_by": 0.9945, "ballistic_conductance_along": {"[1-10]": {"in_quanta_of_2e2_over_h_per_nm_of_width": 14.0, "per_area_of_the_cross_section_per_fOhm_m2": 0.626, "the_bulk's_per_fOhm_m2": 1.08, "over_the_bulk's": 0.579, "quanta_with_the_chemical_potential_shifted_by_eV": {"-0.2": 13.7, "-0.1": 13.8, "+0.1": 12.9, "+0.2": 12.4}, "conductivity_over_the_bulk's_if_all_states_had_one_lifetime": 0.312}, "[001]": {"in_quanta_of_2e2_over_h_per_nm_of_width": 17.6, "per_area_of_the_cross_section_per_fOhm_m2": 0.788, "the_bulk's_per_fOhm_m2": 0.948, "over_the_bulk's": 0.831, "quanta_with_the_chemical_potential_shifted_by_eV": {"-0.2": 17.2, "-0.1": 17.6, "+0.1": 18.0, "+0.2": 18.9}, "conductivity_over_the_bulk's_if_all_states_had_one_lifetime": 0.62}}, "density_of_states_at_the_chemical_potential_per_eV_and_atom_of_the_conductor": 0.36, "the_bulk's_density_of_states": 0.312}}, "agreement_on_the_conductance_per_area": {"[1-10]": {"range_across_methods_as_percent_of_their_mean": 9, "it_is": "below the bulk's in every method"}, "[001]": {"range_across_methods_as_percent_of_their_mean": 1, "it_is": "below the bulk's in every method"}}, "inside_the_film": {"about": "In r²SCAN. The shares of the conductance along [1-10] weigh each state by its projections on the atoms' spheres, which favour d orbitals.", "layers": 11, "spacings_of_the_top_layers_in_the_bulk_and_here_A": [[1.579, 1.423], [1.579, 1.643], [1.579, 1.583]], "percent_of_the_conductance_by_layer_from_the_top": [["TaC", 15.0], ["TaC", 7.2], ["TaC", 7.0], ["TaC", 9.3], ["TaC", 8.0], ["TaC", 6.8], ["TaC", 8.0], ["TaC", 9.3], ["TaC", 7.0], ["TaC", 7.2], ["TaC", 15.0]]}, "structure_in_r²SCAN": {"repeat_A": [[3.1587, 0.0, 0.0], [0.0, 4.4671, 0.0]], "currents'_directions": {"[1-10]": [1.0, 0.0, 0.0], "[001]": [0.0, 1.0, 0.0]}, "atoms_A": [["C", 0.0, 2.234, 7.495], ["Ta", 0.0, 0.0, 7.683], ["C", 1.579, 0.0, 9.055], ["Ta", 1.579, 2.234, 8.97], ["C", 0.0, 2.234, 10.668], ["Ta", 0.0, 0.0, 10.644], ["C", 1.579, 0.0, 12.231], ["Ta", 1.579, 2.234, 12.246], ["C", 0.0, 2.234, 13.814], ["Ta", 0.0, 0.0, 13.832], ["C", 1.579, 0.0, 15.4], ["Ta", 1.579, 2.234, 15.4], ["C", 0.0, 2.234, 16.986], ["Ta", 0.0, 0.0, 16.968], ["C", 1.579, 0.0, 18.569], ["Ta", 1.579, 2.234, 18.554], ["C", 0.0, 2.234, 20.132], ["Ta", 0.0, 0.0, 20.156], ["C", 1.579, 0.0, 21.745], ["Ta", 1.579, 2.234, 21.83], ["C", 0.0, 2.234, 23.305], ["Ta", 0.0, 0.0, 23.117]]}, "run_times": ["r²SCAN relaxation of a bulk crystal, in VASP, 2 runs (2 atoms): 13 to 32 s each on 16 vCPUs (AMD EPYC, Intel Xeon).", "r²SCAN bands of a bulk crystal, in VASP (2 atoms): 261 s on 16 vCPUs (Intel Xeon).", "PBEsol relaxation of a bulk crystal, in VASP, 2 runs (2 atoms): 7 to 17 s each on 16 vCPUs (AMD EPYC, Intel Xeon).", "PBEsol bands of a bulk crystal, in VASP (2 atoms): 81 s on 16 vCPUs (Intel Xeon).", "RPBE relaxation of a bulk crystal, in VASP, 2 runs (2 atoms): 14 to 15 s each on 16 vCPUs (AMD EPYC, Intel Xeon).", "RPBE bands of a bulk crystal, in VASP (2 atoms): 110 s on 16 vCPUs (Intel Xeon).", "PBEsol bands with spin–orbit coupling of a bulk crystal, in VASP (2 atoms): 362 s on 16 vCPUs (Intel Xeon).", "PBEsol relaxation of a film, in VASP, 2 runs (22 atoms): 731 to 1,695 s each on 16 vCPUs (AMD EPYC, Intel Xeon).", "r²SCAN relaxation of a film, in VASP (22 atoms): 3,022 s on 16 vCPUs (AMD EPYC).", "r²SCAN single point of a film, in VASP, 2 runs (22 atoms): 2,258 to 2,996 s each on 16 vCPUs (AMD EPYC).", "r²SCAN bands of a film, in VASP (22 atoms): 4,549 s on 16 vCPUs (AMD EPYC).", "r²SCAN single point of a bulk crystal, in VASP (2 atoms): 133 s on 16 vCPUs (AMD EPYC).", "PBEsol bands of a film, in VASP (22 atoms): 1,835 s on 16 vCPUs (AMD EPYC).", "PBEsol single point of a bulk crystal, in VASP (2 atoms): 82 s on 16 vCPUs (AMD EPYC).", "RPBE bands of a film, in VASP (22 atoms): 1,420 s on 16 vCPUs (AMD EPYC).", "RPBE single point of a bulk crystal, in VASP (2 atoms): 31 s on 16 vCPUs (AMD EPYC).", "PBEsol bands with spin–orbit coupling of a film, in VASP (22 atoms): 4,291 s on 16 vCPUs (AMD EPYC)."]}